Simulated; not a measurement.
{"formula": "AgBi2Se3Cl", "space_group": "P2_1/m", "property": "point defect", "of": {"defect": "Ag on Bi's site", "site": ["Bi", "2e", 0.1912, 0.25, 0.9329]}, "method": {"name": "r²SCAN+rVV10 supercell at one k-point, searched from several starting structures in PBEsol, corrected for its size, and set against HSE06's band edges", "program": "VASP 6.6.1, with our DFT code for the band edges and the permittivity, and pydefect 0.10.1 for the correction"}, "notes": ["Charges from 0 to −4 were calculated, in a supercell of 56 atoms whose images lie 11.5 Å apart. There, at one mean-value k-point, away from Γ, VASP relaxed 16 defect structures with PBEsol, and then, with r²SCAN+rVV10, the best at each charge that the defect held. A relaxation stops, often at its first step in the second functional, once it is predicted to gain under 4 meV more in the first or 8 meV in the second, and that gain is counted. One that runs out of steps may have up to 50 meV left. The size correction (after Kumagai and Oba) uses a static permittivity of 21 to 115 by axis. Of two sites it is on the one that is lowest at a charge of −2, by 0.22 eV in PBEsol. Its other charges were started only there, and on another site its levels may differ.", "Each charge's spin was chosen at a k-point that splits degenerate levels, and in PBEsol unless another came close there, so a higher one may be the true one. Only the nearest neighbours are listed, so longer bonds may be left out.", "The remaining notes are on the crystal's structure and ground state.", "r²SCAN+rVV10 puts Cu's and Ag's filled d levels too high, so such a compound's gap is typically 0.6 to 1.1 eV too narrow, and can close.", "With spin–orbit coupling a gap in r²SCAN+rVV10 is usually too narrow, so it needn't be nearer the real one than the gap without."], "caution": "Some of these results are doubtful; see the notes after them.", "structure": {"cell": {"a": 8.025, "b": 4.105, "c": 11.145, "beta": 104.13}, "sites": [["Ag", "2e", 0.0488, 0.25, 0.4136], ["Bi", "2e", 0.1912, 0.25, 0.9329], ["Bi", "2e", 0.5334, 0.25, 0.3425], ["Se", "2e", 0.0458, 0.25, 0.151], ["Se", "2e", 0.2024, 0.25, 0.6649], ["Se", "2e", 0.69, 0.25, 0.5884], ["Cl", "2e", 0.5948, 0.25, 0.9021]], "relaxed_in": "r²SCAN+rVV10", "starting_structure": "a measured one from the Crystallography Open Database"}, "values": {"host_band_gap_eV": 1.1, "stable_charges": [0, -1, -2], "further_charges_may_be_stable": true, "transition_levels": [{"charges": "0/-1", "above_valence_band_eV": 0.0, "below_conduction_band_eV": 1.1, "kind": "shallow acceptor"}, {"charges": "-1/-2", "above_valence_band_eV": 0.01, "below_conduction_band_eV": 1.1, "kind": "shallow acceptor"}], "formation_energy_with_fermi_level_at_valence_band_top_eV": {"0": 1.7, "-1": 1.7, "-2": 1.71}, "formation_energy_with_fermi_level_in_mid_gap_eV": 0.6, "growth_for_these_energies": {"favours_the_defect": "most", "chemical_potentials_from_elements_at_0_K_eV": {"Ag": -0.16, "Bi": -1.08}, "in_equilibrium_with": ["solid BiSeCl from the Materials Project", "solid AgSe₂ (structure by analogy)", "solid Ag₂Se from the Materials Project"]}, "opposite_growth": {"chemical_potentials_from_elements_at_0_K_eV": {"Ag": 0.0, "Bi": -0.34}, "in_equilibrium_with": ["elemental Ag", "solid BiSeCl from the Materials Project", "solid Bi₂Se₃ from the Materials Project"], "adds_to_formation_energy_eV": 0.58}}, "ground_state": {"method": "r²SCAN+rVV10", "program": "our DFT code", "energy_above_hull_meV_per_atom": 0, "magnetic_order": "none"}, "notes_on_the_results": {"notes": ["Aligned by the mean electrostatic potential, HSE06's valence-band top lies 0.28 eV below r²SCAN+rVV10's, and its conduction-band bottom 0.13 eV above r²SCAN+rVV10's, whose gap is 0.69 eV with the supercell's settings. These values leave out spin–orbit coupling, which narrows the ground state's gap by 0.23 eV. Unless it is said below, a deep level stays put while those edges move, so its depth changes by that edge's shift.", "The level (0/−1) is shallow: no deeper state of its hole was found by a search that began in PBEsol, and a hydrogen-like model with a calculated band mass of 0.56 free-electron masses binds it by under 0.01 eV. The level (−1/−2) is shallow: no deeper state of its hole was found by a search that began in PBEsol, and a hydrogen-like model with a calculated band mass of 0.56 free-electron masses binds it by under 0.01 eV.", "At a charge of −2, it has 4 Se at 2.71 to 2.99 Å and 3 Cl at 3.02 to 3.51 Å, where Bi had 4 Se at 2.80 to 3.01 Å and 3 Cl at 3.00 to 3.34 Å.", "Where Ag has a partly filled d or f shell, its levels are less sure, since r²SCAN misplaces such a shell. No run was made at a positive charge, since the search stops where PBEsol shows no level of the defect's own for more holes, so such a state isn't ruled out.", "Cl₂ is taken as no richer than at 1000 K and 1 bar, and all else is at 0 K. With the Fermi level less than 0.25 eV below the conduction-band bottom its energy is below zero, so it would form until it had pushed the Fermi level back."], "on_the_method": {"known_error": "This sort of defect wasn't checked systematically, but donors' levels deeper than 0.1 eV were 0.4 eV from measured ones on average, and anion vacancies' 0.6 eV; formation energies were 0.5 eV off for Schottky and Frenkel pairs, nearly all in halides, and a like calculation of neutral oxygen vacancies was 0.8 eV off."}}, "run_times": {"this_property": ["Our DFT code, r²SCAN single point (14 atoms, 30 k-points): 15 s on 4 vCPUs (AMD EPYC).", "Our DFT code, r²SCAN single point (14 atoms, 120 k-points): 10 s on 16 vCPUs (AMD EPYC).", "Our DFT code, r²SCAN single point with band energies, 2 runs (14 atoms, 70 k-points): 16 s (bands at 79 k-points) and 20 s (bands at 134 k-points) on 16 vCPUs (AMD EPYC).", "Our DFT code, r²SCAN single point with band energies, 3 runs (14 atoms, 70 k-points): from 20 s (bands at 5 k-points) to 22 s (bands at 10 k-points) on 4 vCPUs (AMD EPYC), summing to 63 s.", "Our DFT code, HSE06 single point with band energies (14 atoms, 48 k-points, bands at 6 k-points): 5.1 min on 16 vCPUs (AMD EPYC).", "Our DFT code, HSE06 single point (14 atoms, 48 k-points): 3.6 min on 16 vCPUs (AMD EPYC).", "Our DFT code, r²SCAN single point with band energies (14 atoms, 70 k-points, bands at 4 k-points): 19 s on 4 vCPUs (AMD EPYC).", "Our DFT code, r²SCAN DFPT Γ-point phonons, permittivity and Born charges with their ground state (14 atoms, 70 k-points, 270-point k-mesh for the density and further k-points of its own for the field's response): 5.3 min on 16 vCPUs (AMD EPYC).", "Our DFT code, r²SCAN DFPT Γ-point phonons with their ground state (14 atoms, 240 k-points): 2.6 min on 16 vCPUs (AMD EPYC).", "pydefect, finite-size charge corrections, 14 runs: 2 to 4 s each on 4 vCPUs, summing to 42 s.", "Its runs, timed or not, include those on the perfect crystal, and any on an element, but not those behind its hull of competing phases."]}}